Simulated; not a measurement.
{"formula": "Ca4CrN4", "space_group": "P-1", "property": "altermagnetism and spin splitting", "method": {"name": "r²SCAN", "program": "dft", "known_error": "Its classing of a given order agreed with a second analysis for all 137 antiferromagnets in our tests, so it is as sure as the calculated order and structure."}, "notes": ["In the calculated order, spins are opposed in all of the Cr–Cr pairs at 5.02 Å and in none at 5.08 Å. The real crystal's pattern can be another.", "The remaining notes are on the crystal's structure and ground state.", "r²SCAN can choose the wrong magnetic order, or give one to a crystal that really has none."], "caution": "The crystal's structure or ground state is in some doubt; see the notes after the results.", "structure": {"cell": {"a": 5.882, "b": 5.997, "c": 8.735, "alpha": 71.63, "beta": 79.55, "gamma": 68.26}, "sites": [["Ca", "2i", 0.2174, 0.4334, 0.3319], ["Ca", "2i", 0.2282, 0.9568, 0.1125], ["Ca", "2i", 0.2685, 0.7807, 0.5229], ["Ca", "2i", 0.2708, 0.5116, 0.9304], ["Cr", "2i", 0.282, 0.1516, 0.7461], ["N", "2i", 0.0293, 0.2936, 0.8896], ["N", "2i", 0.0999, 0.1719, 0.5854], ["N", "2i", 0.4796, 0.8369, 0.853], ["N", "2i", 0.4713, 0.3643, 0.6952]], "relaxed_in": "r²SCAN", "starting_structure": "a calculated one from the Materials Project"}, "values": {"is_altermagnet": false, "largest_spin_moment_within_a_sphere_μB": 1.41}, "ground_state": {"method": "r²SCAN", "program": "dft", "energy_above_hull_meV_per_atom": 45, "magnetic_order": "antiferromagnetic"}, "notes_on_the_results": {"notes": ["It isn't an altermagnet, since a translation takes one spin's atoms to the other's, which makes the two spins' bands the same at every k-point. None of the orders that were searched is one.", "The remaining notes are on the crystal's structure and ground state.", "Without a U, the gap in r²SCAN of a compound with moments on an open d shell can be several times too narrow."]}}